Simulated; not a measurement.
{"formula": "NaAuNpSe3", "space_group": "Cmcm", "property": "Mössbauer parameters", "of": {"nucleus": "237Np"}, "method": {"name": "r²SCAN+rVV10", "program": "dft", "known_error": "In our tests its isomer shifts missed 6 measured ones by 6 mm/s on average, of a range of 92."}, "notes": ["The parameters are for atoms at rest. They are calculated with harder PAW data than usual. Velocities are for the γ ray of 59.54 keV. The coupling is eQVzz, for the ground level's tabulated quadrupole moment Q of +3886 mb (Stone, IAEA, INDC(NDS)-0833, 2021).", "The isomer shift is against NpAl₂, from the density at the nucleus by a straight line that is fitted to the measured shifts of 6 sites. So few sites, of which only one is in a metal, make the known error itself unsure. The one of Np(VI) was missed by 16 mm/s when it was left out of the fit. We haven't compared this nucleus's calculated couplings with measured ones.", "Spin–orbit coupling is left out, which can move the gradients at and beside Au and Np. In our tests it moved some heavy elements' by next to nothing, and Bi's in Bi₂Se₃ by over half.", "The gradients are those of the magnetic state, whose order, uneven filling of the orbitals or slight distortion can give a site a gradient or an asymmetry that the structure's symmetry forbids.", "The remaining notes are on the crystal's structure and ground state.", "A partly filled 5f shell has several states in r²SCAN, and a calculation can end in one that is up to 0.1 eV per atom above the lowest, with another gap and another ranking of the magnetic orders.", "The ground state's moments on neptunium are the spins alone, without the orbital moments that spin–orbit coupling brings. The real moments on neptunium, and their order, may be quite different, or they may vanish.", "r²SCAN puts the filled 5f levels of neptunium too high and the empty ones too low, so the real gap may be much wider than r²SCAN's.", "r²SCAN+rVV10 can choose the wrong magnetic order, or give one to a crystal that really has none."], "caution": "The crystal's structure or ground state is in some doubt; see the notes after the results.", "structure": {"cell": {"a": 4.099, "b": 13.528, "c": 10.641}, "sites": [["Na", "4c", 0, 0.2404, 0.25], ["Au", "4c", 0, 0.5365, 0.25], ["Np", "4a", 0, 0, 0], ["Se", "4c", 0, 0.9126, 0.25], ["Se", "8f", 0, 0.3587, 0.5516]], "relaxed_in": "r²SCAN+rVV10", "starting_structure": "a calculated one from the Open Quantum Materials Database"}, "values": {"sites": {"Np": {"isomer_shift_mm_per_s": 6, "quadrupole_coupling_mm_per_s": null}}}, "ground_state": {"method": "r²SCAN+rVV10", "program": "dft", "energy_above_hull_meV_per_atom": null, "magnetic_order": "ferromagnetic", "kind_of_order_is_decided_in_this_method": false}, "notes_on_the_results": {"notes": ["At Np the calculation gives a quadrupole coupling eQVzz of +21.97 mm/s, from Vzz = +11.2 at 74° to its shortest bond (to Se) and η = 0.46, with Vzz in 10²¹ V/m².", "No quadrupole coupling is given as a value, since the f shell may be partly filled, and this calculation can't be relied on for which of its orbitals are filled.", "No hyperfine field is given, since at Np it usually comes mostly from the 5f electrons' orbital moment, which needs spin–orbit coupling.", "The remaining notes are on the crystal's structure and ground state.", "The magnetic order is undecided, since the states that were compared may fill their orbitals differently.", "Two rougher runs on one structure, from the same starting spins, ended 30 meV per atom apart, probably in different states of the electrons, so the differences between the crystal's magnetic orders are in doubt."]}, "run_times": {"this_property": ["r²SCAN+rVV10 single point with electric field gradients (12 atoms, 144 k-points, spin-polarised, 800 eV cutoff): 14 min on 16 vCPUs (Intel Xeon)."]}}